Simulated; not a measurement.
{"formula": "C16H15Cl2NO2S", "space_group": "P-1", "property": "Bader charges", "method": {"name": "r²SCAN+rVV10, with Bader's analysis of the density", "program": "our DFT code", "known_error": "In our tests on over 100 crystals, our DFT code's and VASP's mean charges of an element differed by 0.01 e in the median, and by about 0.3 e at most, in perchlorates, where our DFT code's match a calculation with all the electrons."}, "notes": ["Sites are numbered by element in the order of the structure's list, and are given only where an element's atoms differ by 0.05 e or more.", "A Bader charge is not an oxidation state: in a salt it's usually smaller, and in an alloy it also counts how the atoms share the space.", "Our own script averages the atoms' charges, and gives any maximum of the density on a bond between two like atoms of a non-metal or metalloid to those atoms.", "The remaining notes are on the crystal's structure and ground state.", "In a crystal of molecules, the gap in r²SCAN+rVV10 was typically 35 to 45% narrower than by G₀W₀ in our tests."], "values": {"mean_charges_e": {"C": 0.03, "H": 0.07, "O": -1.38, "N": -1.29, "S": 3.03, "Cl": -0.22}, "charges_of_unlike_sites_e": {"C1": 0.16, "C2": 0.55, "C3": -0.03, "C4": -0.04, "C5": -0.04, "C6": -0.02, "C7": -0.04, "C8": -0.01, "C9": -0.04, "C10": 0.31, "C11": -0.03, "C12": -0.05, "C13": -0.01, "C14": -0.06, "C15": -0.03, "C16": -0.23, "H1": 0.03, "H2": 0.05, "H3": 0.07, "H4": 0.14, "H5": 0.07, "H6": 0.09, "H7": 0.01, "H8": 0.05, "H9": 0.09, "H10": 0.1, "H11": 0.11, "H12": 0.07, "H13": 0.04, "H14": 0.07, "H15": 0.06, "Cl1": -0.19, "Cl2": -0.25}, "mean_basin_volumes_Å3": {"C": 10.6, "H": 6.3, "O": 17.8, "N": 10.8, "S": 5.9, "Cl": 29.5}}, "structure": {"cell": {"a": 8.212, "b": 9.001, "c": 10.551, "alpha": 92.44, "beta": 100.12, "gamma": 92.24}, "sites": [["C", "2i", 0.0398, 0.4113, 0.3381], ["C", "2i", 0.1235, 0.6146, 0.6742], ["C", "2i", 0.1333, 0.9209, 0.1875], ["C", "2i", 0.1724, 0.1331, 0.5953], ["C", "2i", 0.2067, 0.2623, 0.6742], ["C", "2i", 0.2538, 0.1506, 0.1055], ["C", "2i", 0.2682, 0.1001, 0.5024], ["C", "2i", 0.2783, 0.0136, 0.1619], ["C", "2i", 0.3379, 0.3598, 0.6603], ["C", "2i", 0.3859, 0.4968, 0.7474], ["C", "2i", 0.3859, 0.2386, 0.081], ["C", "2i", 0.3991, 0.1969, 0.4879], ["C", "2i", 0.4263, 0.9474, 0.8301], ["C", "2i", 0.4335, 0.326, 0.5667], ["C", "2i", 0.4396, 0.9654, 0.1924], ["C", "2i", 0.4541, 0.8109, 0.8853], ["H", "2i", 0.037, 0.9916, 0.2115], ["H", "2i", 0.0708, 0.0572, 0.6066], ["H", "2i", 0.0794, 0.8522, 0.1014], ["H", "2i", 0.1254, 0.3745, 0.4194], ["H", "2i", 0.1315, 0.288, 0.7465], ["H", "2i", 0.1296, 0.1898, 0.0827], ["H", "2i", 0.1694, 0.8454, 0.2647], ["H", "2i", 0.2416, -0.0009, 0.4416], ["H", "2i", 0.3016, 0.985, 0.8063], ["H", "2i", 0.365, 0.3448, 0.0378], ["H", "2i", 0.4562, 0.466, 0.8395], ["H", "2i", 0.4738, 0.1714, 0.4154], ["H", "2i", 0.4664, 0.5717, 0.7038], ["H", "2i", 0.461, 0.8586, 0.2348], ["H", "2i", 0.463, 0.5993, 0.4429], ["O", "2i", 0.1407, 0.7852, 0.8999], ["O", "2i", 0.3343, 0.6077, 0.0153], ["N", "2i", 0.2416, 0.5754, 0.7768], ["S", "2i", 0.2837, 0.6974, 0.9069], ["Cl", "2i", 0.1289, 0.5021, 0.2266], ["Cl", "2i", 0.1956, 0.709, 0.5506]], "relaxed_in": "r²SCAN+rVV10", "starting_structure": "a measured one from the Crystallography Open Database"}, "ground_state": {"method": "r²SCAN+rVV10", "program": "our DFT code", "energy_above_hull_meV_per_atom": 267, "magnetic_order": "none"}, "run_times": {"this_property": ["Our DFT code, r²SCAN+rVV10 single point with Bader charges (74 atoms, 48 k-points): 46 s on 16 vCPUs (Intel Xeon)."]}}